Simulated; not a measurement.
{"formula": "HgZn2S3", "space_group": "Fdd2", "property": "point defect", "of": {"defect": "interstitial H"}, "method": {"name": "HSE06 supercell at one k-point, with the atoms held where r²SCAN left them after a search in PBEsol, and corrected for its size", "program": "VASP 6.6.1, with our DFT code for the band gap and the permittivities, and pydefect 0.10.1 for the correction", "known_error": "Hydrogen's levels were 0.09 eV from measured ones on average in eight semiconductors."}, "notes": ["Charges from +1 to −1 were calculated, in a supercell of 72 atoms whose images lie 11.1 Å apart. There, at one mean-value k-point, away from Γ, VASP relaxed eleven defect structures with PBEsol, and then, with r²SCAN, the best at each charge that the defect held. A relaxation stops, often at its first step in the second functional, once it is predicted to gain under 4 meV more in the first or 8 meV in the second, and that gain is counted. One that runs out of steps may have up to 50 meV left. The size correction (after Kumagai and Oba) uses a static permittivity of 11.5 to 12.2 by axis.", "VASP then ran HSE06 on three of the defect's structures and on the perfect cell, with the atoms held. Those are the states that were stable in r²SCAN or might become so, and the hybrid hasn't tested any other charge. The valence-band top is the perfect cell's highest level, moved by r²SCAN's step from its k-point to the true top, and the gap of 2.1 eV is HSE06's by our DFT code. These values leave out spin–orbit coupling, which hardly changes the ground state's gap.", "Only its likeliest places were calculated, so a lower one may have been missed. Only the nearest neighbours are listed, so longer bonds may be left out.", "A shallow level's depth isn't the hybrid's own, since the model takes its mass and permittivity from the study in r²SCAN.", "The remaining notes are on the crystal's structure and ground state.", "The gap in r²SCAN is typically 20 to 30% too narrow, by our tests."], "structure": {"cell": {"a": 7.88, "b": 23.652, "c": 11.056}, "sites": [["Hg", "16b", 0.0033, 0.1707, 0], ["Zn", "8a", 0, 0, 0.4993], ["Zn", "8a", 0, 0, 0.9994], ["Zn", "16b", 0.0003, 0.165, 0.4996], ["S", "16b", 0.0012, 0.2584, 0.1338], ["S", "16b", 0.0161, 0.4207, 0.6224], ["S", "16b", 0.0174, 0.0824, 0.617]], "relaxed_in": "r²SCAN", "starting_structure": "a calculated one from the Alexandria database"}, "values": {"host_band_gap_eV": 2.11, "stable_charges": [1, 0], "transition_levels": [{"charges": "+1/0", "above_valence_band_eV": 2.09, "below_conduction_band_eV": 0.02, "kind": "shallow donor"}]}, "ground_state": {"method": "r²SCAN", "program": "our DFT code", "energy_above_hull_meV_per_atom": 21, "magnetic_order": "none"}, "notes_on_the_results": {"notes": ["As the Fermi level rises through the gap, the defect's charge goes from +1 to 0. (+1/0) is shallow: no deeper state of its electron was found, and a hydrogen-like model with a calculated band mass of 0.17 free-electron masses binds it by roughly 0.017 eV. No negative state was found to be stable in the gap (though the crossing (+1/−1) lies only 0.06 eV inside the conduction band).", "Counting from the valence-band top, the study from r²SCAN's energies, in the same gap, has (+1/−1) at 2.06 eV.", "At a charge of +1, it has 1 S at 1.35 Å."]}, "run_times": {"this_property": ["Our DFT code, r²SCAN single point (24 atoms, 25 k-points): 24 s on 4 vCPUs (AMD EPYC).", "Our DFT code, HSE06 single point (24 atoms, 32 k-points): 2.3 min on 32 vCPUs (AMD EPYC).", "Our DFT code, r²SCAN single point with band energies (24 atoms, 48 k-points, bands at 4 k-points): 37 s on 4 vCPUs (AMD EPYC).", "Our DFT code, r²SCAN DFPT Γ-point phonons, permittivity and Born charges with their ground state (24 atoms, 48 k-points, further k-points of its own for the field's response): 6.1 min on 16 vCPUs (AMD EPYC).", "pydefect, finite-size charge corrections, 16 runs: 2 to 4 s each on 4 vCPUs (AMD EPYC), summing to 40 s.", "Its runs, timed or not, include those on the perfect crystal, and the semilocal search for the defect's structures."]}}